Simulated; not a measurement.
{"material": "amorphous SiO₂/largely crystalline HfO₂ with an oxide layer of 50% Nb and 50% W", "family": "dipole layers between amorphous silica and largely crystalline hafnia", "design": {"dopant": "W", "codopant": "Nb", "share": 50}, "added_cations_1e14_per_cm2": {"Nb": 3.63, "W": 3.63}, "method": "Learned potentials made this structure. NEP89 quenched the two films, and PET-MAD relaxed them, and then, with every mass set to 25 u, melted the middle of the stack at 5000 K, held it at 3200 K for 4.5 ps, cooled it to 1400 K in 9 ps and then to 100 K, and relaxed it. r²SCAN at 500 eV (PAW, Γ point, dipole correction) then relaxed it for up to 12 steps, towards 0.12 eV/Å. Atoms tagged 0 stayed where the potentials put them, and those tagged 2 moved as one body. The undoped stacks' and crystalline oxides' values were calculated beforehand in the DFT code, with the same PAW files. A threshold shift is the vacuum step of a blank, which is the same stack with a layer of HfO₂, less this stack's.", "check_against_measurements": "This method missed its check: for six elements, differences between mean shifts were 0.32 V off, where 0.25 was allowed and predicting no change gives 0.44. That supports a large change's direction, and not its size. The other quantities are unchecked. No measured shift was compared for Nb. No measured shift was compared for W.", "limits": "There is no silicon channel, gate metal or fixed charge, and the layer was put at the interface by hand. The potentials have no explicit long-range electrostatics. PET-MAD's energies favour large dipoles more than r²SCAN's do, so it probably exaggerates differences between layers. The slab's free faces can set its gap. The melt's height is fixed by an assumed volume for each oxide, which the added thickness mostly repeats.", "note": "This is one small glass. Its step scatters from glass to glass by 0.6 to 1.2 V, depending on the layer, so only the mean of many is a prediction. A state's shares are as the DFT code divides it among the atoms, and another division would give other shares.", "zero_of_the_shifts": "The blank only adds HfO₂ to HfO₂, which should shift nothing, yet its vacuum step lies 0.26 ± 0.05 V from that of the stack with no layer, for an unknown cause. So the zero of these shifts is unsure by about that much, and those from the blank were mostly more negative than the measured ones. This layer's mean shift is negative from the blank and positive from the stack with no layer, so the calculation doesn't show which way it moves a threshold.", "threshold_shift_of_all_cells_V": {"mean": -0.251, "standard_error": 0.067, "cells": 125, "mean_from_the_stack_with_no_layer": 0.015}, "r2SCAN": {"vacuum_step_hafnia_less_silica_eV": -1.78, "slab_gap_eV": 2.895, "highest_filled_state_shares": {"Si": 0.0, "O": 0.94, "Hf": 0.02, "W": 0.01, "Nb": 0.04}, "lowest_empty_state_shares": {"Si": 0.0, "O": 0.37, "Hf": 0.06, "W": 0.56, "Nb": 0.01}, "threshold_shift_V": 0.001, "largest_force_left_eV_per_angstrom": 0.11, "dopants": {"Nb": {"effective_coordination_number": 4.41, "oxygen_bond_angstrom": 1.907, "share_of_its_oxygens_on_Si": 0.2, "share_of_its_oxygens_on_Hf": 0.75}, "W": {"effective_coordination_number": 4.93, "oxygen_bond_angstrom": 1.866, "share_of_its_oxygens_on_Si": 0.14, "share_of_its_oxygens_on_Hf": 0.64}}, "Si_O_Si_bridges": 43, "oxygens_on_one_Si": 10, "O_O_bonds": 0}, "structure_from_the_learned_potentials": {"cell_angstrom": [10.5, 10.5, 30.0], "elements": "Si O O Si O O O O O O O O O O Si O O O O Si O Si O Si O O O Si O O Si O Si Si O O O O O Si O O Si Si Si Si Si O O O O O O Si Si O O O Si Si Si Si O O O O O O Si Si O O O O O Hf O O Hf Hf O O O Hf Hf O Hf O Hf O O Hf O O O O O O O O O O Hf Hf O Hf O Hf Hf Hf O O Hf O O O O O O O O Hf O O O O O O Hf O O Hf O Hf Hf O Hf O Hf Hf Hf O O O O O O O O W Nb W O O O W O O O Nb Nb O O O O O O O O Nb W O O O", "tags": "011000001100101101111111010100100110011011101011111001101100001100000110122221121212221222111222221221211121111121112211121121211222111122212122111111111111111111111111111111", "positions_angstrom": [[5.218, 5.362, 7.839], [1.4, 6.083, 11.16], [8.326, 3.928, 9.175], [4.324, 3.213, 5.951], [1.137, 1.319, 5.766], [6.629, 0.207, 5.969], [0.399, 10.289, 7.92], [4.559, 6.758, 7.28], [0.481, 4.407, 9.313], [5.482, 4.795, 19.036], [2.836, 3.386, 5.309], [2.194, 7.564, 6.496], [0.933, 8.19, 9.704], [7.838, 1.337, 8.086], [0.941, 2.894, 9.049], [9.513, 6.339, 9.886], [4.456, 1.588, 6.079], [9.139, 9.314, 9.736], [8.093, 5.644, 12.395], [9.778, 1.834, 16.905], [5.23, 5.277, 9.473], [4.128, 10.07, 9.173], [3.076, 0.754, 9.428], [6.948, 2.428, 11.867], [0.028, 6.51, 5.348], [9.106, 10.171, 19.245], [10.154, 7.907, 7.501], [0.254, 7.064, 10.67], [5.563, 3.87, 5.074], [4.366, 4.037, 7.373], [3.048, 1.802, 10.656], [4.326, 9.26, 6.128], [7.028, 4.199, 5.776], [9.525, 5.004, 8.966], [10.051, 7.961, 11.868], [3.38, 8.829, 8.492], [7.637, 2.713, 5.984], [4.776, 9.645, 10.588], [5.909, 1.206, 11.783], [1.472, 2.885, 6.045], [3.859, 5.292, 11.783], [7.519, 8.855, 11.829], [6.84, 9.016, 13.323], [0.607, 7.782, 6.178], [2.384, 5.67, 12.38], [0.201, 0.11, 6.299], [9.026, 9.183, 11.361], [6.17, 3.839, 11.558], [3.408, 0.91, 11.995], [0.225, 3.015, 16.3], [0.166, 0.512, 17.166], [1.792, 2.91, 7.637], [9.182, 0.542, 5.988], [4.835, 4.392, 10.804], [8.518, 2.296, 9.221], [9.522, 5.233, 7.398], [8.021, 1.992, 10.72], [1.591, 2.444, 10.469], [10.381, 8.952, 8.734], [7.81, 1.194, 6.484], [5.103, 0.162, 6.521], [3.623, 8.076, 7.067], [10.085, 2.027, 8.933], [7.134, 4.79, 15.01], [5.194, 0.178, 8.128], [0.514, 9.245, 5.464], [6.644, 5.122, 7.071], [0.252, 3.848, 5.572], [9.777, 5.136, 5.81], [4.828, 0.053, 11.937], [2.435, 2.709, 14.934], [8.309, 4.967, 5.089], [6.778, 6.445, 17.114], [5.44, 8.458, 23.101], [5.441, 5.739, 22.916], [1.943, 6.994, 24.498], [1.942, 5.74, 22.916], [8.804, 4.6, 19.664], [9.173, 6.344, 20.65], [5.438, 1.738, 24.49], [1.736, 2.638, 19.457], [3.688, 0.445, 24.854], [4.954, 10.086, 19.16], [7.189, 9.576, 23.387], [0.19, 4.331, 23.404], [1.937, 3.213, 23.108], [1.678, 9.806, 17.43], [7.187, 2.885, 24.924], [8.937, 1.738, 24.492], [8.94, 3.216, 23.111], [3.57, 1.763, 20.966], [0.781, 7.657, 14.531], [5.434, 2.299, 19.508], [7.189, 8.14, 24.92], [1.933, 0.49, 22.903], [8.944, 5.744, 22.923], [8.937, 0.491, 22.903], [1.942, 8.46, 23.1], [0.117, 10.008, 21.337], [0.188, 2.885, 24.926], [5.438, 0.487, 22.902], [3.663, 7.28, 20.987], [3.69, 4.328, 23.397], [1.663, 0.96, 20.815], [0.464, 7.211, 20.788], [5.505, 4.928, 16.874], [3.692, 8.142, 24.919], [2.012, 6.056, 20.88], [3.696, 3.379, 19.591], [2.066, 6.154, 17.337], [6.804, 4.41, 21.219], [3.757, 4.597, 21.286], [5.441, 6.992, 24.499], [7.814, 10.002, 14.149], [1.21, 5.423, 15.537], [3.859, 9.742, 21.297], [7.187, 0.444, 24.859], [3.693, 5.697, 24.871], [2.202, 10.183, 19.363], [10.24, 1.856, 20.708], [7.575, 2.397, 13.362], [3.691, 9.576, 23.383], [7.258, 9.942, 21.271], [9.452, 6.994, 14.662], [7.191, 5.697, 24.877], [1.363, 7.994, 16.392], [8.941, 8.463, 23.109], [0.513, 4.888, 18.168], [6.829, 2.579, 15.271], [5.44, 3.212, 23.105], [0.198, 5.698, 24.88], [1.937, 1.738, 24.491], [3.788, 3.151, 17.538], [5.468, 0.747, 20.767], [5.528, 5.94, 20.791], [9.064, 7.238, 18.862], [0.192, 9.578, 23.385], [0.185, 0.443, 24.86], [8.943, 6.995, 24.505], [7.172, 3.371, 19.32], [7.19, 4.33, 23.402], [5.413, 1.216, 15.407], [3.688, 2.886, 24.92], [0.195, 8.141, 24.919], [4.061, 3.032, 10.396], [9.228, 2.485, 18.312], [2.699, 5.322, 19.133], [7.587, 1.748, 20.519], [0.399, 4.593, 21.096], [8.003, 6.034, 14.04], [0.026, 3.63, 19.358], [8.928, 0.374, 20.774], [5.307, 9.557, 13.131], [5.033, 3.634, 15.34], [7.247, 7.032, 20.635], [0.712, 3.81, 14.637], [0.074, 2.019, 13.899], [5.282, 7.593, 19.236], [7.206, 9.227, 17.704], [7.266, 7.684, 18.444], [9.53, 0.483, 13.959], [8.649, 1.503, 15.769], [3.816, 5.927, 16.64], [2.248, 6.944, 13.396], [9.639, 4.487, 14.209], [6.876, 3.33, 17.273], [2.687, 8.005, 18.439], [1.69, 4.385, 13.108], [3.01, 0.37, 16.579], [3.795, 2.094, 15.98], [3.869, 8.721, 19.689], [0.235, 9.627, 14.417], [9.531, 0.036, 12.113], [6.842, 7.509, 13.998]]}, "structure_after_r2SCAN": {"cell_angstrom": [10.5, 10.5, 30.0], "elements": "Si O O Si O O O O O O O O O O Si O O O O Si O Si O Si O O O Si O O Si O Si Si O O O O O Si O O Si Si Si Si Si O O O O O O Si Si O O O Si Si Si Si O O O O O O Si Si O O O O O Hf O O Hf Hf O O O Hf Hf O Hf O Hf O O Hf O O O O O O O O O O Hf Hf O Hf O Hf Hf Hf O O Hf O O O O O O O O Hf O O O O O O Hf O O Hf O Hf Hf O Hf O Hf Hf Hf O O O O O O O O W Nb W O O O W O O O Nb Nb O O O O O O O O Nb W O O O", "tags": "011000001100101101111111010100100110011011101011111001101100001100000110122221121212221222111222221221211121111121112211121121211222111122212122111111111111111111111111111111", "positions_angstrom": [[5.218, 5.362, 7.839], [1.491, 6.124, 11.09], [8.357, 3.933, 9.188], [4.324, 3.213, 5.951], [1.137, 1.319, 5.766], [6.629, 0.207, 5.969], [0.399, 10.289, 7.92], [4.559, 6.758, 7.28], [0.508, 4.407, 9.311], [5.7, 4.939, 18.921], [2.836, 3.386, 5.309], [2.194, 7.564, 6.496], [0.964, 8.227, 9.687], [7.838, 1.337, 8.086], [0.962, 2.891, 9.056], [9.565, 6.349, 9.886], [4.456, 1.588, 6.079], [9.133, 9.293, 9.721], [8.259, 5.756, 12.399], [9.963, 1.896, 16.832], [5.273, 5.26, 9.464], [4.143, 10.063, 9.181], [3.098, 0.748, 9.454], [7.01, 2.432, 11.851], [0.028, 6.51, 5.348], [9.256, 10.334, 19.111], [10.154, 7.907, 7.501], [0.312, 7.085, 10.646], [5.563, 3.87, 5.074], [4.366, 4.037, 7.373], [3.08, 1.804, 10.675], [4.326, 9.26, 6.128], [7.028, 4.199, 5.776], [9.556, 5.009, 8.967], [10.133, 7.996, 11.858], [3.38, 8.829, 8.492], [7.637, 2.713, 5.984], [4.826, 9.664, 10.591], [5.952, 1.228, 11.852], [1.472, 2.885, 6.045], [3.955, 5.339, 11.761], [7.588, 8.87, 11.838], [6.936, 9.065, 13.337], [0.607, 7.782, 6.178], [2.475, 5.736, 12.315], [0.201, 0.11, 6.299], [9.081, 9.2, 11.346], [6.237, 3.849, 11.56], [3.455, 0.904, 12.011], [0.436, 3.056, 16.24], [0.338, 0.574, 17.118], [1.792, 2.91, 7.637], [9.182, 0.542, 5.988], [4.896, 4.391, 10.804], [8.538, 2.3, 9.2], [9.522, 5.233, 7.398], [8.029, 1.962, 10.683], [1.625, 2.448, 10.473], [10.381, 8.952, 8.734], [7.81, 1.194, 6.484], [5.103, 0.162, 6.521], [3.623, 8.076, 7.067], [10.105, 2.026, 8.935], [7.285, 4.819, 14.946], [5.194, 0.178, 8.128], [0.514, 9.245, 5.464], [6.644, 5.122, 7.071], [0.252, 3.848, 5.572], [9.777, 5.136, 5.81], [4.881, 0.057, 11.952], [2.6, 2.797, 14.815], [8.309, 4.967, 5.089], [7.003, 6.528, 16.967], [5.663, 8.623, 22.98], [5.664, 5.904, 22.796], [2.166, 7.158, 24.377], [2.165, 5.905, 22.796], [9.019, 4.72, 19.544], [9.391, 6.472, 20.511], [5.661, 1.903, 24.369], [1.957, 2.777, 19.344], [3.911, 0.61, 24.734], [5.187, 10.23, 19.031], [7.412, 9.741, 23.266], [0.413, 4.496, 23.283], [2.16, 3.378, 22.987], [1.875, 9.897, 17.328], [7.41, 3.05, 24.803], [9.16, 1.903, 24.372], [9.163, 3.381, 22.99], [3.78, 1.91, 20.855], [0.905, 7.834, 14.414], [5.645, 2.445, 19.41], [7.412, 8.305, 24.8], [2.156, 0.654, 22.782], [9.167, 5.909, 22.802], [9.16, 0.656, 22.783], [2.165, 8.625, 22.979], [0.318, 10.157, 21.198], [0.411, 3.05, 24.805], [5.661, 0.652, 22.782], [3.874, 7.443, 20.861], [3.913, 4.493, 23.276], [1.888, 1.112, 20.687], [0.677, 7.36, 20.662], [5.707, 5.023, 16.746], [3.914, 8.306, 24.798], [2.221, 6.207, 20.756], [3.913, 3.53, 19.479], [2.293, 6.282, 17.211], [7.036, 4.576, 21.108], [3.981, 4.756, 21.17], [5.664, 7.157, 24.378], [7.914, 10.098, 14.101], [1.43, 5.448, 15.474], [4.107, 9.889, 21.175], [7.41, 0.608, 24.738], [3.916, 5.861, 24.751], [2.421, 10.304, 19.26], [10.456, 1.998, 20.577], [7.738, 2.416, 13.301], [3.914, 9.741, 23.262], [7.482, 10.082, 21.15], [9.625, 7.09, 14.658], [7.414, 5.862, 24.756], [1.571, 8.104, 16.253], [9.164, 8.628, 22.988], [0.737, 5.018, 18.066], [6.995, 2.618, 15.216], [5.663, 3.377, 22.984], [0.421, 5.862, 24.759], [2.16, 1.903, 24.37], [3.983, 3.289, 17.436], [5.678, 0.895, 20.652], [5.754, 6.089, 20.667], [9.284, 7.342, 18.716], [0.415, 9.743, 23.264], [0.408, 0.608, 24.739], [9.166, 7.16, 24.384], [7.384, 3.498, 19.212], [7.413, 4.495, 23.281], [5.56, 1.284, 15.332], [3.911, 3.051, 24.8], [0.418, 8.306, 24.798], [4.101, 3.033, 10.429], [9.413, 2.592, 18.217], [2.928, 5.472, 19.018], [7.8, 1.901, 20.434], [0.611, 4.745, 20.971], [8.178, 6.107, 14.051], [0.231, 3.749, 19.233], [9.139, 0.513, 20.657], [5.382, 9.556, 13.14], [5.202, 3.705, 15.232], [7.475, 7.179, 20.507], [0.863, 3.898, 14.58], [0.183, 2.123, 13.8], [5.505, 7.73, 19.102], [7.453, 9.303, 17.512], [7.482, 7.78, 18.287], [9.625, 0.604, 13.848], [8.824, 1.574, 15.709], [4.032, 6.05, 16.511], [2.344, 7.021, 13.31], [9.778, 4.599, 14.222], [7.043, 3.404, 17.182], [2.919, 8.138, 18.309], [1.774, 4.444, 13.017], [3.173, 0.507, 16.507], [3.961, 2.219, 15.878], [4.104, 8.863, 19.561], [0.358, 9.776, 14.322], [9.606, 0.081, 12.026], [6.994, 7.572, 14.038]]}, "run_times": ["melt and quench of 2 cells with the learned potential PET-MAD, 64 runs (174 atoms): 2,181 to 5,642 s each on 4 vCPUs (AMD EPYC, Intel Xeon).", "r²SCAN relaxation, 128 runs (174 atoms): 111 to 949 s each on 16 vCPUs (AMD EPYC, Intel Xeon).", "HSE06 single point, 4 runs (174 atoms): 442 to 530 s each on 16 vCPUs (AMD EPYC)."]}